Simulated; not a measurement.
{"material": "Fe(110) on MgO(001) (rock salt structure)", "family": "metal films on oxides and halides", "design": {"metal": "Fe(110)", "substrate": "MgO(001)"}, "interface": "Fe(110) on MgO(001) (rock salt structure)", "metal_structure": "bcc", "model": "A clean film on a clean face, at 0 K. It is strained to a common cell with at least six of its atoms to a layer, and never to a smaller one or a multiple of that, even where the two lattices match, so it usually meets the face at many different sites. The work of adhesion is the work to part them, or twice the metal's surface energy if that is less. The contact angle follows from it by the Young–Dupré equation.", "method": "r²SCAN+rVV10 with PAW at 450 eV, in the DFT code. The learned potential PET-MAD searched for the face's reconstruction and the film's placing, and DFT relaxed the lowest that it found, with the ceramic's lower half held and the film's outer layers rigid. There is no dipole correction. Each material's crystal and surface energy, and an insulator's band edges, were calculated once beforehand, and aren't among this design's timed runs.", "check_against_measurements": {"summary": "The work of adhesion was compared with published wetting, mostly read at second hand (Harding 1970, Ogino 1973, Li 1992, Gladkikh 2015, and others). Nearly all is of liquid drops, whose works were divided by 0.78, the median ratio of the liquids' measured tensions to the calculated surface energies. On 46 pairs, changes were 0.73 J/m² off, against 0.84 for predicting none, but changes of substrate alone were no better than predicting none, and Fe, Co and Ni on silica came out about 1 J/m² too low. So the least change is supported only for a change of metal. A single contact angle, fitted to all pairs, does better, at 0.60. Pairs that reacted in the laboratory were left out, though some are allowed here, such as Ti on MgO. The angle was not scored, and the height and the barrier are unchecked. Three pairs that were found later, on Y₂O₃ and BaTiO₃, were missed by 0.4 to 0.6 J/m², and leave those figures nearly as they are. Only 16 of the listed crystals were compared, so the rest are unchecked, as are films of Sb, Bi and compounds.", "properties": {"work of adhesion": {"bar": "missed, with an error in a change of 0.73 J/m² where at most 0.45 was allowed, and 73% of signs right where 80% were needed", "least_change_taken_as_resolved": "0.8 J/m²"}}, "failed": {"a work of adhesion's change between two substrates": "an error in a change of 0.68 J/m², against a bar of 0.45 and 0.60 for predicting no change"}}, "warnings": ["PET-MAD has no spin and distorts iron films, so this placing is little better than random. A defect left in the film can lower the work by about 0.25 J/m².", "The pair was screened for reactions by a potential with no spin, which can miss this metal's."], "work_of_adhesion_J_per_m2": 0.9, "work_to_part_J_per_m2": 0.9, "work_to_part_before_sides_relax_J_per_m2": 1.15, "work_to_part_by_PET_MAD_J_per_m2": 1.28, "given_back_as_sides_relax_J_per_m2": {"film": 0.2, "ceramic": 0.05}, "contact_angle_degrees": 133, "metal_surface_energy_J_per_m2": 2.84, "ceramic_surface_energy_mean_of_both_faces_J_per_m2": 1.26, "first_layer_above_highest_ceramic_atom_angstrom": 2.49, "first_layer_to_nearest_ceramic_atom": {"Fe–O": {"least_angstrom": 2.14, "mean_angstrom": 2.81, "film_atoms": 14, "film_atoms_near_the_least": 3, "near_means_within_angstrom": 0.35}, "Fe–Mg": {"least_angstrom": 2.81, "mean_angstrom": 2.89, "film_atoms": 14, "film_atoms_near_the_least": 14, "near_means_within_angstrom": 0.35}}, "in_the_top_angstrom_of_a_cell_of_the_bare_face": "1 O and 1 Mg", "area_angstrom2": 79.2, "film_principal_strains": [0.0392, -0.0553], "angle_as_laid_between_film_shortest_in_plane_bond_and_face_shortest_repeat_degrees": 5.2, "k_mesh": [4, 2, 1], "electron_barrier_with_HSE06_edges_eV": 3.23, "ceramic_HSE06_gap_on_its_mesh_eV": 6.61, "barrier_range_over_the_middle_atoms_eV": 0.34, "barrier_definition": "The bulk's HSE06 conduction edge, lined up on the electrostatic potential at the slab's middle atoms, less the slab's r²SCAN+rVV10 Fermi level. The range is the span of those atoms' line-ups. That span is between single sites of a thin, relaxed slab, and isn't the mean's error. In 173 test designs the innermost atoms alone moved the mean by at most about 0.25 eV.", "bulk_HSE06_and_r2SCAN_edges_seconds_on_16_CPUs": 3, "structure_relaxed_by_PET_MAD": {"cell_angstrom": [[2.966, 5.933, 0.0], [-11.866, 2.966, 0.0], [0.0, 0.0, 25.34]], "elements": ["O", "O", "O", "O", "O", "O", "O", "O", "O", "Mg", "Mg", "Mg", "Mg", "Mg", "Mg", "Mg", "Mg", "Mg", "O", "O", "O", "O", "O", "O", "O", "O", "O", "Mg", "Mg", "Mg", "Mg", "Mg", "Mg", "Mg", "Mg", "Mg", "O", "O", "O", "O", "O", "O", "O", "O", "O", "Mg", "Mg", "Mg", "Mg", "Mg", "Mg", "Mg", "Mg", "Mg", "O", "O", "O", "O", "O", "O", "O", "O", "O", "Mg", "Mg", "Mg", "Mg", "Mg", "Mg", "Mg", "Mg", "Mg", "Fe", "Fe", "Fe", "Fe", "Fe", "Fe", "Fe", "Fe", "Fe", "Fe", "Fe", "Fe", "Fe", "Fe", "Fe", "Fe", "Fe", "Fe", "Fe", "Fe", "Fe", "Fe", "Fe", "Fe", "Fe", "Fe", "Fe", "Fe", "Fe", "Fe", "Fe", "Fe", "Fe", "Fe", "Fe", "Fe", "Fe", "Fe", "Fe", "Fe", "Fe", "Fe", "Fe", "Fe", "Fe", "Fe", "Fe", "Fe", "Fe", "Fe", "Fe", "Fe", "Fe", "Fe", "Fe", "Fe"], "positions_angstrom": [[-7.416, 4.45, 5.5], [-7.416, 7.416, 5.5], [-4.45, 4.45, 5.5], [-4.45, 7.416, 5.5], [-1.483, 4.45, 5.5], [-4.45, 1.483, 5.5], [-10.383, 4.45, 5.5], [1.483, 4.45, 5.5], [-1.483, 1.483, 5.5], [-8.899, 2.966, 5.54], [-8.899, 5.933, 5.54], [-5.933, 2.966, 5.54], [-5.933, 5.933, 5.54], [-2.966, 2.966, 5.54], [-2.966, 5.933, 5.54], [2.966, 5.933, 5.54], [0.0, 2.966, 5.54], [0.0, 5.933, 5.54], [-8.899, 2.966, 7.622], [-8.899, 5.933, 7.622], [-5.933, 2.966, 7.622], [-5.933, 5.933, 7.622], [-2.966, 2.966, 7.622], [-2.966, 5.933, 7.622], [0.0, 0.0, 7.622], [-0.0, 2.966, 7.622], [-0.0, 5.933, 7.622], [-7.416, 4.45, 7.622], [-7.416, 7.416, 7.622], [-4.45, 4.45, 7.622], [-4.45, 7.416, 7.622], [-1.483, 4.45, 7.622], [-4.45, 1.483, 7.622], [-10.383, 4.45, 7.622], [1.483, 4.45, 7.622], [-1.483, 1.483, 7.622], [-7.427, 4.441, 9.728], [-7.407, 7.412, 9.752], [-4.459, 4.434, 9.743], [-4.481, 7.408, 9.746], [-1.484, 4.477, 9.729], [-4.449, 1.494, 9.748], [-10.372, 4.441, 9.734], [1.506, 4.463, 9.716], [-1.469, 1.483, 9.714], [-8.919, 2.968, 9.724], [-8.901, 5.938, 9.726], [-5.949, 2.949, 9.727], [-5.948, 5.924, 9.719], [-2.944, 2.97, 9.728], [-2.974, 5.933, 9.738], [0.018, -0.004, 9.723], [0.013, 2.975, 9.702], [0.016, 5.946, 9.72], [-8.933, 3.006, 11.888], [-8.888, 5.945, 11.84], [-5.994, 2.92, 11.823], [-5.977, 5.872, 11.844], [-2.893, 2.977, 11.852], [-3.016, 5.927, 11.84], [0.023, -0.032, 11.867], [0.023, 2.988, 11.71], [0.066, 5.993, 11.817], [-7.452, 4.422, 11.817], [-7.393, 7.41, 11.936], [-4.443, 4.443, 11.833], [-4.503, 7.385, 11.891], [-1.422, 4.473, 11.873], [-4.452, 1.47, 11.852], [-10.411, 4.502, 11.922], [1.477, 4.45, 11.832], [-1.394, 1.515, 11.826], [-3.388, 8.724, 13.947], [-3.548, 6.114, 14.129], [-1.466, 9.828, 14.316], [-5.912, 9.417, 14.003], [-5.92, 7.458, 14.676], [-3.256, 11.368, 13.916], [-8.104, 10.666, 14.623], [-8.972, 8.556, 13.936], [-8.802, 6.053, 13.944], [-11.418, 11.842, 13.935], [-11.362, 9.297, 14.004], [-11.032, 6.936, 14.392], [-1.506, 7.408, 14.378], [-13.283, 7.968, 14.484], [-2.221, 8.746, 16.068], [-2.3, 6.35, 16.1], [-2.894, 4.076, 16.011], [-4.268, 9.869, 15.753], [-4.273, 7.54, 15.928], [-5.109, 5.285, 15.987], [-6.42, 10.83, 15.93], [-7.434, 8.685, 15.932], [-7.367, 6.225, 15.932], [-9.67, 11.967, 15.821], [-9.664, 9.561, 15.894], [-9.471, 7.242, 15.891], [-11.725, 10.638, 15.952], [-11.76, 8.304, 16.064], [-3.782, 8.629, 17.822], [-3.994, 6.299, 17.822], [-1.239, 9.901, 17.822], [-6.113, 9.689, 17.822], [-6.324, 7.358, 17.822], [-3.57, 10.96, 17.822], [-8.443, 10.748, 17.822], [-8.655, 8.418, 17.822], [-8.867, 6.087, 17.822], [-10.774, 11.808, 17.822], [-10.986, 9.477, 17.822], [-11.198, 7.146, 17.822], [-1.451, 7.57, 17.822], [-13.529, 8.206, 17.822], [-2.51, 9.265, 19.84], [-2.722, 6.934, 19.84], [-2.934, 4.603, 19.84], [-4.841, 10.324, 19.84], [-5.053, 7.994, 19.84], [-5.265, 5.663, 19.84], [-7.172, 11.384, 19.84], [-7.384, 9.053, 19.84], [-7.596, 6.722, 19.84], [-9.503, 12.443, 19.84], [-9.715, 10.113, 19.84], [-9.927, 7.782, 19.84], [-12.046, 11.172, 19.84], [-12.257, 8.841, 19.84]]}, "structure_relaxed_by_DFT": {"cell_angstrom": [[2.966, 5.933, 0.0], [-11.866, 2.966, 0.0], [0.0, 0.0, 25.34]], "elements": ["O", "O", "O", "O", "O", "O", "O", "O", "O", "Mg", "Mg", "Mg", "Mg", "Mg", "Mg", "Mg", "Mg", "Mg", "O", "O", "O", "O", "O", "O", "O", "O", "O", "Mg", "Mg", "Mg", "Mg", "Mg", "Mg", "Mg", "Mg", "Mg", "O", "O", "O", "O", "O", "O", "O", "O", "O", "Mg", "Mg", "Mg", "Mg", "Mg", "Mg", "Mg", "Mg", "Mg", "O", "O", "O", "O", "O", "O", "O", "O", "O", "Mg", "Mg", "Mg", "Mg", "Mg", "Mg", "Mg", "Mg", "Mg", "Fe", "Fe", "Fe", "Fe", "Fe", "Fe", "Fe", "Fe", "Fe", "Fe", "Fe", "Fe", "Fe", "Fe", "Fe", "Fe", "Fe", "Fe", "Fe", "Fe", "Fe", "Fe", "Fe", "Fe", "Fe", "Fe", "Fe", "Fe", "Fe", "Fe", "Fe", "Fe", "Fe", "Fe", "Fe", "Fe", "Fe", "Fe", "Fe", "Fe", "Fe", "Fe", "Fe", "Fe", "Fe", "Fe", "Fe", "Fe", "Fe", "Fe", "Fe", "Fe", "Fe", "Fe", "Fe", "Fe"], "positions_angstrom": [[-7.416, 4.45, 5.5], [-7.416, 7.416, 5.5], [-4.45, 4.45, 5.5], [-4.45, 7.416, 5.5], [-1.483, 4.45, 5.5], [-4.45, 1.483, 5.5], [-10.383, 4.45, 5.5], [1.483, 4.45, 5.5], [-1.483, 1.483, 5.5], [-8.899, 2.966, 5.54], [-8.899, 5.933, 5.54], [-5.933, 2.966, 5.54], [-5.933, 5.933, 5.54], [-2.966, 2.966, 5.54], [-2.966, 5.933, 5.54], [2.966, 5.933, 5.54], [0.0, 2.966, 5.54], [0.0, 5.933, 5.54], [-8.899, 2.966, 7.622], [-8.899, 5.933, 7.622], [-5.933, 2.966, 7.622], [-5.933, 5.933, 7.622], [-2.966, 2.966, 7.622], [-2.966, 5.933, 7.622], [0.0, 0.0, 7.622], [0.0, 2.966, 7.622], [0.0, 5.933, 7.622], [-7.416, 4.45, 7.622], [-7.416, 7.416, 7.622], [-4.45, 4.45, 7.622], [-4.45, 7.416, 7.622], [-1.483, 4.45, 7.622], [-4.45, 1.483, 7.622], [-10.383, 4.45, 7.622], [1.483, 4.45, 7.622], [-1.483, 1.483, 7.622], [-7.43, 4.452, 9.729], [-7.428, 7.415, 9.716], [-4.461, 4.439, 9.738], [-4.457, 7.42, 9.713], [-1.482, 4.449, 9.721], [-4.455, 1.493, 9.737], [-10.376, 4.451, 9.731], [1.501, 4.442, 9.722], [-1.468, 1.481, 9.723], [-8.899, 2.969, 9.704], [-8.903, 5.932, 9.7], [-5.931, 2.959, 9.724], [-5.933, 5.921, 9.704], [-2.968, 2.969, 9.731], [-2.965, 5.929, 9.724], [-0.0, 0.002, 9.706], [-0.003, 2.969, 9.713], [-0.004, 5.942, 9.712], [-8.911, 2.978, 11.81], [-8.898, 5.949, 11.913], [-5.986, 2.948, 11.881], [-5.966, 5.937, 11.776], [-2.946, 2.976, 11.848], [-2.988, 5.94, 11.81], [0.025, -0.034, 11.859], [0.027, 2.954, 11.808], [0.026, 5.938, 11.764], [-7.424, 4.445, 11.822], [-7.395, 7.418, 11.777], [-4.459, 4.465, 11.865], [-4.481, 7.396, 11.784], [-1.468, 4.46, 11.834], [-4.44, 1.466, 11.874], [-10.386, 4.441, 11.826], [1.465, 4.47, 11.8], [-1.472, 1.481, 11.823], [-3.581, 8.686, 14.173], [-3.899, 6.305, 14.408], [-1.209, 9.91, 14.632], [-6.076, 9.684, 14.387], [-6.231, 7.376, 14.377], [-3.503, 11.013, 14.489], [-8.501, 10.782, 14.454], [-8.726, 8.481, 14.165], [-8.899, 6.083, 14.048], [-10.867, 11.823, 14.342], [-11.071, 9.46, 14.477], [-11.304, 7.151, 14.45], [-1.419, 7.586, 14.689], [-13.566, 8.241, 14.579], [-2.544, 9.297, 16.485], [-2.752, 6.963, 16.504], [-2.923, 4.629, 16.52], [-4.855, 10.364, 16.411], [-5.05, 8.039, 16.382], [-5.256, 5.708, 16.46], [-7.154, 11.406, 16.388], [-7.388, 9.073, 16.38], [-7.606, 6.754, 16.349], [-9.502, 12.452, 16.447], [-9.696, 10.119, 16.434], [-9.903, 7.795, 16.383], [-12.002, 11.197, 16.511], [-12.244, 8.854, 16.505], [-3.78, 8.662, 18.474], [-3.992, 6.331, 18.474], [-1.237, 9.933, 18.474], [-6.111, 9.722, 18.474], [-6.323, 7.391, 18.474], [-3.568, 10.993, 18.474], [-8.442, 10.781, 18.474], [-8.653, 8.45, 18.474], [-8.865, 6.119, 18.474], [-10.772, 11.84, 18.474], [-10.984, 9.51, 18.474], [-11.196, 7.179, 18.474], [-1.449, 7.603, 18.474], [-13.527, 8.238, 18.474], [-2.508, 9.298, 20.493], [-2.72, 6.967, 20.493], [-2.932, 4.636, 20.493], [-4.839, 10.357, 20.493], [-5.051, 8.026, 20.493], [-5.263, 5.696, 20.493], [-7.17, 11.417, 20.493], [-7.382, 9.086, 20.493], [-7.594, 6.755, 20.493], [-9.501, 12.476, 20.493], [-9.713, 10.145, 20.493], [-9.925, 7.814, 20.493], [-12.044, 11.205, 20.493], [-12.256, 8.874, 20.493]]}, "run_times": ["search of a film's placings with PET-MAD (128 atoms): 176 s on 16 vCPUs (AMD EPYC).", "r²SCAN+rVV10 relaxation of a slab (128 atoms): 2,045 s on 60 vCPUs (Intel Xeon).", "r²SCAN+rVV10 relaxation of a slab, 5 runs (56 to 72 atoms): 36 to 369 s each on 16 vCPUs (AMD EPYC).", "r²SCAN+rVV10 levels of a slab (128 atoms): 125 s on 60 vCPUs (AMD EPYC)."]}